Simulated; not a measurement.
{"formula": "ScRhSb", "space_group": "F-43m", "property": "electron–phonon coupling and superconductivity", "method": {"name": "Harmonic phonons and their coupling to the electrons by linear response in r²SCAN, without spin–orbit coupling, and then the isotropic Eliashberg equations, with an assumed μ* of 0.13, the conventional value (arXiv:cond-mat/9604124), which we take at the phonons' root mean square energy", "program": "dft", "known_error": "In our tests on 39 superconductors it gave 0.3 to 5.5 times the measured transition temperature, and typically 1.3 times, on 20 its λ was typically 1.5 times the value inferred from experiment, and a few metals that hardly superconduct, or don't, got transitions of up to 12 K."}, "notes": ["The mesh of phonons stands for a supercell 13 Å wide. The electrons' smearing of 0.4 eV, with which the phonons were calculated, can hide a weak charge-density wave. For the sums over the Fermi surface, the phonons and their coupling were interpolated onto a much denser mesh.", "Spin fluctuations are left out, and if they are strong here they would lower the transition, or remove it.", "Our own script gets the gap at 0 K, which is Δ and not 2Δ, from the isotropic transition by Mitrović's fit, the coherence length from that gap, and the penetration depth from λ and the plasma energy, as means over directions for a crystal without defects."], "caution": "Some of these results are doubtful; see the notes after them.", "structure": {"cell": {"a": 6.285}, "sites": [["Sc", "4a", 0, 0, 0], ["Rh", "4c", 0.25, 0.25, 0.25], ["Sb", "4b", 0.5, 0.5, 0.5]], "relaxed_in": "r²SCAN", "starting_structure": "a calculated one, made by putting other elements into a structure from the Materials Project or the Crystallography Open Database and relaxing it with the learned potential PET-OMat"}, "values": {"electron_phonon_coupling_lambda": 0.48, "lambda_by_the_element_that_moves": {"Sc": 0.11, "Rh": 0.19, "Sb": 0.18}, "three_lowest_branches_share_of_lambda_percent": 34, "most_strongly_coupled_share_of_the_zone_that_gives_half_of_lambda_percent": 35, "superconducting_temperature_K": 0.96, "superconducting_temperature_at_other_mu_star_K": {"0.10": 1.7, "0.16": 0.45}, "superconducting_temperature_anisotropic_K": 1.0, "superconducting_temperature_by_mcmillans_formula_K": 1.1, "superconducting_temperature_by_allen_and_dynes_formula_K": 1.1, "superconducting_gap_meV": 0.15, "london_penetration_depth_nm": 54, "coherence_length_nm": 410, "sommerfeld_coefficient_with_phonon_enhancement_mJ_per_K2_per_mol_of_formula_units": 9.1, "states_of_both_spins_at_fermi_level_per_eV_per_atom": 0.87, "plasma_energy_eV": 4.4, "root_mean_square_fermi_speed_1e6_m_per_s": 0.42, "coupling_weighted_logarithmic_mean_phonon_energy_meV": 16, "coupling_weighted_root_mean_square_phonon_energy_meV": 18, "lambda_times_mean_square_phonon_energy_meV2": 160, "phonon_energy_below_which_half_of_lambda_lies_meV": 18, "highest_phonon_energy_meV": 30}, "ground_state": {"method": "r²SCAN", "program": "dft", "energy_above_hull_meV_per_atom": 0, "magnetic_order": "none"}, "notes_on_the_results": {"notes": ["The anisotropic transition temperature is from equations that let the gap vary over the Fermi surface, and follow the density of states away from the Fermi level. At a quarter of that temperature, the middle 90% of the states at the Fermi level have gaps of 0.137 to 0.156 meV, a spread of 13% of their mean. With a transition under 1 K, that spread is unsure, and isn't among the values.", "With an eighth of the points on the mesh for the Fermi surface, λ comes out within 1%, and the transition within 0.1 K. The full mesh's density of states is within 3% of the converged one. The phonons' own mesh wasn't refined. The phonons were calculated directly at none of the wavevectors that would double the primitive cell, so an instability there could be missed."]}, "run_times": {"this_property": ["r²SCAN single point (3 atoms, 5×5×5 k-mesh): 3 s on 4 vCPUs (AMD EPYC).", "r²SCAN relaxation, 2 runs (3 atoms, 2 steps): 10 s (9×9×9 k-mesh) and 19 s (15×15×15 k-mesh) on 4 vCPUs (AMD EPYC).", "r²SCAN DFPT electron–phonon coupling with its ground state, Boltzmann resistivity and Eliashberg equations (3 atoms, 9×9×9 k-mesh, 3×3×3 q-mesh, 22×22×22 fine k- and q-mesh): 8.9 min on 16 vCPUs (Intel Xeon).", "Together these used 2.4 vCPU-hours."]}}